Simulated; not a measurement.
{"formula": "BaAuSe3", "space_group": "P2_1/m", "property": "band gap", "method": {"name": "HSE06, without phonons or spin–orbit coupling, but for the values that name the coupling", "program": "dft", "known_error": "In our tests HSE06 closed several narrow gaps, of up to 0.3 eV, and an optical one of 0.75 eV. A zero can also be false where the real crystal has a lower symmetry."}, "notes": ["The calculation keeps the crystal's symmetry, so it could miss a gap that needs orbitals or charges to order, or atoms to pair."], "structure": {"cell": {"a": 5.416, "b": 5.429, "c": 10.54, "beta": 100.2}, "sites": [["Ba", "2e", -0.0036, 0.25, 0.2763], ["Au", "2e", 0.5805, 0.25, 0.887], ["Se", "2e", 0.1975, 0.25, 0.5974], ["Se", "2e", 0.4289, 0.25, 0.0935], ["Se", "2e", 0.644, 0.25, 0.6604]], "relaxed_in": "r²SCAN+rVV10", "starting_structure": "a calculated one from the Alexandria database"}, "values": {"band_gap_eV": 0.0, "band_gap_with_spin_orbit_eV": 0.0}, "ground_state": {"method": "r²SCAN+rVV10", "program": "dft", "energy_above_hull_meV_per_atom": 112, "band_gap_eV": 0.0, "band_gap_with_spin_orbit_eV": 0.0, "magnetic_order": "none"}, "notes_on_the_results": {"notes": ["When HSE06 is made self-consistent with spin–orbit coupling, there is still no gap."]}, "run_times": {"this_property": ["HSE06 single point with band energies (10 atoms, 60 k-points, bands at 11 k-points): 39 s on 16 vCPUs (AMD EPYC).", "r²SCAN+SOC single point with band energies (10 atoms, 90 k-points, with a search for the band edges over many further k-points): 33 s on 16 vCPUs (AMD EPYC).", "HSE06+SOC single point with band energies (10 atoms, 60 k-points, bands at 4 k-points): 5.7 min on 16 vCPUs (AMD EPYC).", "r²SCAN single point (10 atoms, 36 k-points): 12 s on 4 vCPUs (AMD EPYC).", "r²SCAN single point (10 atoms, 320 k-points): 13 s on 16 vCPUs (AMD EPYC).", "r²SCAN single point with band energies (10 atoms, 144 k-points, bands at 240 k-points): 17 s on 16 vCPUs (AMD EPYC).", "Together these used 2.0 vCPU-hours."]}}